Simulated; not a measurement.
{"formula": "Sr2CoN", "space_group": "P4/mmm", "property": "electric field gradients and quadrupole couplings", "method": {"name": "r²SCAN+rVV10", "program": "dft", "known_error": "In our tests on 74 crystals, none a known magnet or with a U, 83 quadrupole couplings lay typically 10% from the measured ones, but small ones can be far off, and in four salts with nearly degenerate d orbitals Fe's Mössbauer splittings were mostly 1.6 to 3 times too large."}, "notes": ["The gradients are for atoms at rest. Vzz is the tensor's principal value of largest size. A coupling is the size of eQVzz/h, for the isotope's tabulated quadrupole moment Q (Stone, IAEA, INDC(NDS)-0833, 2021).", "The gradients are those of the magnetic state, whose order, uneven filling of the orbitals or slight distortion can give a site a gradient or an asymmetry that the structure's symmetry forbids. Where it makes a site's atoms differ, the largest is given. An NQR line leaves out the hyperfine field of that order, which would split it.", "The remaining notes are on the crystal's structure and ground state.", "Without a U, r²SCAN+rVV10 may turn an insulating nitride with moments into a metal: in our tests HSE06 opened a gap of over 0.3 eV in 12 of 40 such metals.", "r²SCAN+rVV10 can give a metal moments that are too large, or that the real one lacks, and can choose the wrong order.", "r²SCAN puts the magnetic metals Cr, Fe and Co too low in energy beside many of their compounds, so this crystal's energy above the hull may be too high."], "caution": "Some of these results are doubtful; see the notes after them.", "values": {"sites": {"Sr": {"Vzz_1e21_V_per_m2": -15.5, "asymmetry": 0.16, "isotope": "87Sr", "quadrupole_coupling_size_MHz": 114, "highest_NQR_line_MHz": 19.0}, "Co": {"Vzz_1e21_V_per_m2": 0.26, "asymmetry": 0.39, "Vzz_axis": "at right angles to c", "isotope": "59Co", "quadrupole_coupling_size_MHz": 2.67, "highest_NQR_line_MHz": 0.564}, "N": {"Vzz_1e21_V_per_m2": -2.6, "asymmetry": 0.0, "isotope": "14N", "quadrupole_coupling_size_MHz": 1.29, "highest_NQR_line_MHz": 0.965}}}, "structure": {"cell": {"a": 5.308, "c": 3.552}, "sites": [["Sr", "2e", 0, 0.5, 0.5], ["Co", "1a", 0, 0, 0], ["N", "1b", 0, 0, 0.5]], "relaxed_in": "r²SCAN+rVV10", "starting_structure": "a calculated one from the Alexandria database"}, "ground_state": {"method": "r²SCAN+rVV10", "program": "dft", "energy_above_hull_meV_per_atom": 103, "magnetic_order": "antiferromagnetic"}, "notes_on_the_results": {"notes": ["At Co, a coarser mesh of k-points changes the gradient by 7%.", "By Löwdin's projections, Co's d orbitals hold 7.69 electrons, and dxy + dx²−y² − (dxz + dyz)/2 − dz² is −0.45, with z along the axis of Vzz. These counts move charge from anions to cations, so they compare only between sites with like neighbours, and to about 0.03 electron. A positive imbalance makes Vzz more positive, but uneven p orbitals, which aren't counted, often outweigh it.", "At Sr and N, a coarser mesh of k-points may change the gradient by up to a quarter, or by 0.04 × 10²¹ V/m² where it is small."]}, "run_times": {"this_property": ["r²SCAN+rVV10 single point with electric field gradients, 2 runs (8 atoms, spin-polarised): 33 s (864 k-points) and 66 s (1,920 k-points) on 16 vCPUs (AMD EPYC).", "r²SCAN+rVV10 single point (8 atoms, 1,440 k-points, spin-polarised): 46 s on 16 vCPUs (AMD EPYC).", "Together these used 39 vCPU-minutes."]}}